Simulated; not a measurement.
{"formula": "Fr2Rb3H5", "space_group": "C2/m", "property": "spin–orbit splittings at the band edges", "method": {"name": "r²SCAN with spin–orbit coupling", "program": "dft", "known_error": "In our tests on 11 semiconductors with no atom heavier than tellurium, r²SCAN's split-off energies were typically 5% under the measured ones (in Carrier and Wei, arXiv:cond-mat/0403409), while its gaps are usually too narrow, and its spin splittings have had only one test against measurement (Sakano et al., arXiv:1205.3005)."}, "notes": ["The bands, and so the gap, were made self-consistent with spin–orbit coupling, with no atom moved.", "The crystal has an inversion, which with time reversal keeps every level twofold, so no band's spins are split.", "Coordinates of k are in the reciprocal axes of the conventional cell.", "The remaining notes are on the crystal's structure and ground state.", "Nearly all the compounds of Fr from which the hull is built are copies of like elements' compounds, so a missing competing phase is likelier than usual.", "The gap in r²SCAN+rVV10 is typically 20 to 30% too narrow, by our tests."], "structure": {"cell": {"a": 15.228, "b": 4.318, "c": 10.945, "beta": 125.67}, "sites": [["Fr", "4i", 0.1749, 0, 0.7701], ["Rb", "2a", 0, 0, 0], ["Rb", "4i", 0.3875, 0, 0.6236], ["H", "2d", 0, 0.5, 0.5], ["H", "4i", 0.1979, 0, 0.3105], ["H", "4i", 0.408, 0, 0.0858]], "relaxed_in": "r²SCAN+rVV10", "starting_structure": "a guess, made by putting other elements into another crystal's structure, with its cell estimated from like compounds, by learned potentials and a fit to DFT's volumes"}, "values": {"r²SCAN_gap_without_the_coupling_eV": 2.88, "r²SCAN_gap_with_the_coupling_eV": 2.87, "valence_top_at": "zone-boundary point k = (1, 0, −0.5)", "conduction_bottom_at": "zone-boundary point k = (0, 0, 0.5)", "valence_spin_splitting_meV": 0, "valence_spin_splitting_coefficient_α_eV_Å": 0, "conduction_spin_splitting_meV": 0, "conduction_spin_splitting_coefficient_α_eV_Å": 0}, "ground_state": {"method": "r²SCAN+rVV10", "program": "dft", "energy_above_hull_meV_per_atom": 21, "magnetic_order": "none"}, "notes_on_the_results": {"notes": ["Without the coupling, neither edge is a threefold level that lies clear of the other bands, so no split-off energy is given."]}, "run_times": {"this_property": ["r²SCAN single point, 2 runs (10 atoms): 10 s (36 k-points) and 19 s (135 k-points) on 4 vCPUs (Intel Xeon).", "r²SCAN single point with band energies (10 atoms, 36 k-points, bands at 87 k-points): 6 s on 16 vCPUs (Intel Xeon).", "r²SCAN single point with band energies, 2 runs (10 atoms, 36 k-points): 17 s (bands at 11 k-points) and 24 s (bands at 34 k-points) on 4 vCPUs (Intel Xeon).", "r²SCAN+SOC single point with band energies (10 atoms, 36 k-points, with a search for the band edges over many further k-points): 82 s on 16 vCPUs (Intel Xeon).", "Together these used 28 vCPU-minutes."]}}